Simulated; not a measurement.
{"formula": "CoPaF6", "space_group": "R-3", "property": "effective masses", "method": {"name": "r²SCAN+U without spin–orbit coupling or phonons, as the bare bands' conductivity masses, averaged over each edge's carriers at 300 K", "program": "The DFT code and BoltzTraP2 26.3.1"}, "notes": ["A carrier's mass is the harmonic mean over directions.", "The distance to the next band is the least at one k-point, among the states within 0.1 eV of the edge.", "A density-of-states mass is that of one band with both spins which would hold as many carriers.", "The moments are held in their order, which a real crystal may have lost at 300 K. Another order, even of nearly the same energy, can halve or double a heavy mass.", "Values are capped at 50 mₑ. A heavier mass is only rough, and the interpolation's noise can make it far too light.", "These masses can depend strongly on the U, and with the same U two codes differed by a quarter in one of our tests. Real carriers in such a crystal may hop as small polarons, which are left out.", "In reality an actinide's 5f bands are much changed by spin–orbit coupling and by correlation, which are left out, so the figures for any edge that is made of them are only a rough guide.", "Coordinates of k are in the reciprocal axes of the conventional cell.", "The remaining notes are on the crystal's structure and ground state.", "Few compounds of Pa have been made, so a missing competing phase is likelier than usual.", "A partly filled 5f shell has several states in r²SCAN, and a calculation can end in one that is up to 0.1 eV per atom above the lowest, with another gap and another ranking of the magnetic orders.", "r²SCAN puts the filled 5f levels of protactinium too high and the empty ones too low, so the real gap may be much wider than r²SCAN's, as it was by 1.5 to 2 eV in our tests of three dioxides.", "With spin–orbit coupling a gap in r²SCAN+U is usually too narrow, so it needn't be nearer the real one than the gap without.", "r²SCAN+U can choose the wrong magnetic order, or give one to a crystal that really has none."], "caution": "Some of these results are doubtful; see the notes after them.", "values": {"electron_mass_mₑ": "over 50", "electron_masses_by_direction_mₑ": {"in the ab plane": "over 50", "along c": "over 50"}, "electron_density_of_states_mass_mₑ": 25, "effective_density_of_conduction_states_at_300_K_per_cm3": 3.2e+21, "conduction_bottom_at": "zone-boundary point k = (0.5, 0, 0.5)", "distance_to_the_next_conduction_band_of_its_spin_eV": 0.61, "distance_to_the_conduction_bottom_of_the_other_spin_eV": 0.57, "hole_mass_mₑ": "over 50", "hole_masses_by_direction_mₑ": {"in the ab plane": "over 50", "along c": "over 50"}, "hole_density_of_states_mass_mₑ": 33, "effective_density_of_valence_states_at_300_K_per_cm3": 4.8e+21, "valence_top_at": "zone-boundary point k = (0, 0, 1.5)", "distance_to_the_next_valence_band_of_its_spin_eV": "over 3", "distance_to_the_valence_top_of_the_other_spin_eV": 2.85}, "structure": {"cell": {"a": 5.53, "c": 14.674}, "sites": [["Co", "3a", 0, 0, 0], ["Pa", "3b", 0, 0, 0.5], ["F", "18f", 0.0157, 0.3867, 0.7465]], "relaxed_in": "r²SCAN+U (U = 2.3 eV on Co)", "starting_structure": "a calculated one from the Alexandria database"}, "ground_state": {"method": "r²SCAN+U", "program": "dft", "energy_above_hull_meV_per_atom": 77, "magnetic_order": "ferromagnetic"}, "notes_on_the_results": {"notes": ["Electrons, whose edge lies at the zone-boundary point k = (0.5, 0, 0.5): 150 mₑ in the ab plane and 93 along c, with a harmonic mean of 120. Their density-of-states mass, that of one band with both spins which would hold as many carriers as all their valleys do, is 25.4 mₑ. At the edge's own wavevector, the next band of its spin lies 0.61 eV higher. Among the states within 0.1 eV of the edge, that vertical distance is no smaller. The other spin's edge lies about 0.57 eV higher.", "Holes, whose edge lies at the zone-boundary point k = (0, 0, 1.5): 1800 mₑ in the ab plane and 660 along c, with a harmonic mean of 1100. Their density-of-states mass, that of one band with both spins which would hold as many carriers as all their valleys do, is 33.1 mₑ. At the edge's own wavevector, the next band of its spin lies 3.76 eV lower. Among the states within 0.1 eV of the edge, that vertical distance is no smaller. The other spin's edge lies about 2.85 eV lower.", "The gap of these bands, 1.18 eV, is well under HSE06's, 3.11, so their edges may be other states than the real ones, or have other shapes.", "The remaining notes are on the crystal's structure and ground state.", "The crystal's relaxation began in space group P-1 with 8 atoms in the primitive cell, and ended within 0.03 Å of the higher symmetry of space group R-3.", "The lowest calculated mixture of competing phases rests on the fitted energy of Co, with which that metal's compounds are usually off by 0.1 eV for each of its atoms, and seldom by over 0.3. Alloys and other metal-rich compounds of Co are left out in r²SCAN+U, and one of them might lower the mixture.", "The ground state's moments on protactinium are the spins alone, without the orbital moments that spin–orbit coupling brings. The real moments on protactinium, and their order, may be quite different, or they may vanish."], "on_the_method": {"known_error": "We have no test on magnets or on bands as narrow as its electrons' and holes', whose masses depend strongly on the functional and the U, and whose real carriers often hop as small polarons."}}, "run_times": {"this_property": ["r²SCAN+U single point with band energies, 4 runs (8 atoms, 384 k-points, spin-polarised): from 19 s (bands at 226 k-points) to 73 s (bands at 320 k-points) on 16 vCPUs, summing to 2.6 min.", "BoltzTraP2, band interpolation and Boltzmann transport (8 atoms, 2 bands, 226 irreducible k-points): 4 s on 4 vCPUs (Intel Xeon).", "Together these used 42 vCPU-minutes."]}}